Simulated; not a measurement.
{"formula": "YbTe", "space_group": "Fm-3m", "property": "the optical frequencies, with the atoms that move in each", "method": {"name": "lattice dynamics at Γ, starting from the crystal as relaxed in AM05", "program": "VASP 6.6.1", "run_in": "AM05", "as_run": ["VASP calculated the vibrations at Γ from displacements in AM05, for the relaxed crystal."], "in_general": "The harmonic frequencies at the zone centre of the primitive cell are calculated in the ground state's own method and magnetic order, for a metal or an insulator. They leave out the longitudinal shift, anharmonicity and the rest of the zone, so they can't show that a crystal is stable. Against 15 or more crystals' measurements, r²SCAN's and HSE06's highest frequency was typically 2 or 3% off, more if soft. Our DFT code gives the force constants, or VASP the forces on displaced atoms, from which our own scripts take them. The scripts impose the crystal's symmetry and the acoustic sum rule, and find the modes."}, "notes": ["VASP calculated the vibrations at Γ from displacements in AM05, for the relaxed crystal."], "structure": {"cell": {"a": 6.172}, "sites": [["Yb", "4a", 0, 0, 0], ["Te", "4b", 0.5, 0.5, 0.5]], "relaxed_in": "AM05", "starting_structure": "a measured one from the Crystallography Open Database"}, "values": {"lowest_optical_vibration_at_Γ_in_cm⁻¹": 123, "highest_vibration_at_Γ_without_the_longitudinal_shift_in_cm⁻¹": 123}, "notes_on_the_results": {"notes": ["Optical vibrations at Γ in cm⁻¹: 123 (×3). Its kinetic energy is 58% Te and 42% Yb.", "Each element's frequency in cm⁻¹, if one of its atoms moved in every primitive cell, all in step, with the other atoms held, as a root mean square over sites and directions: Yb 80 and Te 93. The root mean square of all the frequencies at Γ, with the three acoustic ones as zero, is 87 cm⁻¹."]}, "run_times": {"this_calculation": ["VASP, AM05 forces in one displaced cell for Γ phonons, 2 runs (2 atoms, 15×15×15 k-mesh): 61 to 79 s each on 16 vCPUs."]}}